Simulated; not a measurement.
{"fragment": "N(CH3)2", "formula": "C2H6N", "covered_by": "C*, 6 in the cell, or 6.2 a nm²", "face": "CsCl-type RuSi(110)", "about": "Part of a network of reactions for the thermal atomic layer deposition of RuSi on itself. The slab was cut from the crystal at rev-vdW-DF2's lattice (a = 2.931 Å), and is 6.3 Å thick, with its lowest 50% of atoms held and Ru and Si outermost. In rev-vdW-DF2 it had the lowest surface energy of 8 endings of 5 low-index faces that aren't polar, each in its smallest cell, at chemical potentials midway between those of the film's equilibria with its two neighbouring solids. In rev-vdW-DF2's tests of this slab with Cl, CO and an adatom, a finer k-mesh than the energies' moved an energy of adsorption by up to 0.03 eV (1.5%), a wider cell (where the site was the same) by 0.02 eV (1.1%), and more held layers by 0.04 eV (2.2%), where the percentages are of those energies' mean size. The film is taken to be this form of the crystal, though it may grow in another, or be amorphous.", "method": "Plane-wave PAW DFT in our DFT code. rev-vdW-DF2 made the structures and vibrations, from starts that learned potentials proposed, and r²SCAN+rVV10, optB88-vdW and RPBE are single points on those structures. optB88-vdW is close kin to rev-vdW-DF2, so their agreement shows little. RPBE has no dispersion, so it binds large fragments too weakly, to the slab and to each other. A star marks what is adsorbed. Energies are electronic, with no zero-point energy unless they say so. PET-MAD ran with D3 dispersion. The slab is Ru32Si32, with its lowest 32 atoms held, in a cell of 0.97 nm² by 22.5 Å, with a dipole correction. Its k-mesh is 2×2 shifted for structures and 3×3 for energies, which are extrapolated from a Gaussian smearing of 0.2 eV. Each energy had a search for lower electronic states. rev-vdW-DF2's also tested for a magnet, and the other methods have spin only where it found one. In a bond or a structure the slab's atoms are marked (s) and the layer's (l), and z is from the slab's highest atom under the layer alone. Atoms count as bonded within 1.22 times the sum of their covalent radii plus 0.1 Å, and hollows of different stacking aren't told apart. Wavenumbers are with the slab held still, so by the reduced mass the stretch of a bond to one of its atoms is too low, by up to about half where that atom is much the lighter. The layer is held still too, so the stretch of a heavy atom's bond to one of its light atoms can be several times too low. The layer's copies are spectators, and whatever the equation names is added to them. Every structure has that same count, which stay whole on the slab but are arranged anew, and its energy is taken against the layer alone, as its own search arranged it, which needn't be the lowest way. What is added can squeeze the spectators into the rest of a small cell, which can cost more than on a wide face at this coverage. Only a metal atom that is added, bare or in a complex, may bond to spectators, and not if one of its ligands is their like. Any other bond to one counts as another species, and so as another step. Whether such a layer would form, or last at a process's temperature, isn't tested here.", "the_layer_alone_in_rev-vdW-DF2": {"copies_by_their_bonds": {"C to 3 Ru and 2 Si": 3, "C to 2 Ru and 2 Si": 1, "C to 1 Ru and 2 Si": 1, "C to 2 Ru and 1 Si": 1}, "it_rebuilds_the_face": "It moves atoms of the slab by up to about 1.7 Å."}, "known_errors": ["Against 9 binding energies of H, O and small molecules on Ru, Rh and Ir, derived from measurements, the mean absolute error was 0.33 eV (29% of the mean size) in rev-vdW-DF2, 0.49 (43%) in r²SCAN+rVV10, 0.33 (29%) in optB88-vdW and 0.29 (25%) in RPBE. In rev-vdW-DF2, all of them were too strong. RPBE's error is mostly that of NH₃ and two alkanes, which it binds too weakly or not at all. In rev-vdW-DF2, 7 differences between them of over 0.2 eV (0.61 on average) were 25% off, and 100% had the right sign. So rev-vdW-DF2 missed our pass mark (0.2 eV and 25%, with differences under 50% off and 85% right in sign). Trends between faces are barely tested. No measured case had a halogen, a precursor or a large ligand, or was on Mo or a compound.", "That check is of clean faces. Among spectators only two values were checked, water's binding among O on Ru and CO's barrier to burning among O on Rh (with 0.44 of a layer, against the measured 0.5), and the mean absolute error was 0.18 eV (20% of the mean size) in rev-vdW-DF2, 0.33 (37%) in r²SCAN+rVV10, 0.18 (21%) in optB88-vdW and 0.27 (30%) in RPBE. These are too few for a pass.", "A lower arrangement may exist. A fragment that is no step's reactant has seldom had such a start.", "Of 161 random states and tops on covered faces, a search twice as long from another seed found one lower by over 0.1 eV for 29 (18%), by 1.12 eV at most, and only a higher one for 25. It found one for 1 of the 2 that had none.", "In 14 random cases with no spin in the narrower cells, VASP's r²SCAN+rVV10 gave the saddles' heights over their two ends within 0.008 eV of this program's on average (1.0% of their mean size), and 0.04 eV at worst."], "search": "The learned potential PET-MAD relaxed 128 starts, and then 64 changes to the lowest. Some were set aside, as it bonded to a spectator (10 starts); it broke up (5 starts); two spectators came within bonding distance (1 start). Another learned potential relaxed the lowest again. DFT relaxed 2 of the proposed structures.", "reaction": "2 CH4(g) + NH3(g) → N(CH3)2* + 2.5 H2(g)", "its_energy_eV": {"covered": {"rev-vdW-DF2": 0.38, "r²SCAN+rVV10": 0.6, "optB88-vdW": 0.24, "RPBE": 1.48, "range": "1.24 eV, 184% of their mean size (0.36 eV without RPBE)", "signs": "agree"}, "clean": {"rev-vdW-DF2": 1.49, "r²SCAN+rVV10": 1.71, "optB88-vdW": 1.39, "RPBE": 2.69}}, "rise_from_the_clean_face_eV": {"rev-vdW-DF2": -1.11, "r²SCAN+rVV10": -1.11, "optB88-vdW": -1.15, "RPBE": -1.2, "range": "0.09 eV, 8% of their mean size (0.04 eV without RPBE)", "signs": "agree"}, "in_rev-vdW-DF2": {"bonded": "N to 1 Si", "bonded_on_the_clean_face": "N to 1 Ru and 1 Si", "bonds_to_the_slab_Å": {"N5–Si(s)": [1.71]}, "own_bonds_Å": {"C1–H2": 1.1, "C1–H3": 1.11, "C1–H4": 1.1, "C1–N5": 1.46, "N5–C6": 1.45, "C6–H7": 1.11, "C6–H8": 1.1, "C6–H9": 1.1}, "bader_charge_e": -0.72, "bader_charges_e": {"C1": 0.35, "H2": 0.01, "H3": 0.01, "H4": 0.01, "N5": -1.46, "C6": 0.35, "H7": 0.0, "H8": 0.01, "H9": 0.01}, "work_function_eV": {"the_layer_alone": 4.99, "with_it": 4.43}, "to_the_nearest_spectators_Å": ["N5–C(l) 3.02", "N5–C(l) 3.08", "H2–C(l) 3.30"], "structure_Å": "C1 0.00 0.00 2.18; H2 0.05 0.95 1.62; H3 1.03 -0.27 2.49; H4 -0.61 0.17 3.08; N5 -0.60 -1.04 1.36; C6 -0.86 -2.28 2.08; H7 0.09 -2.76 2.40; H8 -1.46 -2.08 2.98; H9 -1.40 -3.00 1.45; Si(s) -0.69 -0.94 -0.34; C(l) -1.28 -2.43 -1.23; C(l) 0.55 0.11 -1.25; C(l) 2.97 1.63 0.24"}, "notes_on_the_results": {"doubts": ["N(CH3)2*, with the layer, moves an atom of the slab by about 1.62 Å, so it doesn't simply lie on the face as that was cut."]}, "run_times": ["a search for a fragment's layers with the learned potential PET-MAD (80 atoms): 1,987 s on 16 vCPUs (AMD EPYC).", "anneals by molecular dynamics, and relaxations with a learned potential, and not DFT (70 atoms): 139 s on one shared H100.", "relaxations with a learned potential, and not DFT, 2 runs (70 to 79 atoms): 1 to 2 s each on one shared H100.", "rev-vdW-DF2 relaxation of a slab in our DFT code, 7 runs (70 to 79 atoms): 49 to 351 s each on 16 vCPUs (AMD EPYC, Intel Xeon).", "rev-vdW-DF2 single point on a slab in our DFT code, with a search for lower electronic states, 3 runs (70 to 79 atoms): 33 to 585 s each on 16 vCPUs (AMD EPYC, Intel Xeon).", "a search for a fragment's poses with the learned potential PET-MAD (73 atoms): 252 s on 16 vCPUs (AMD EPYC).", "a search for a fragment's poses among spectators with the learned potential PET-MAD (79 atoms): 480 s on 16 vCPUs (AMD EPYC).", "r²SCAN+rVV10 single point on a slab in our DFT code, with a search for lower electronic states, 2 runs (70 to 79 atoms): 117 to 122 s each on 16 vCPUs (AMD EPYC, Intel Xeon).", "optB88-vdW single point on a slab in our DFT code, with a search for lower electronic states, 2 runs (70 to 79 atoms): 30 to 44 s each on 16 vCPUs (AMD EPYC).", "RPBE single point on a slab in our DFT code, with a search for lower electronic states, 2 runs (70 to 79 atoms): 26 to 80 s each on 16 vCPUs (AMD EPYC, Intel Xeon).", "rev-vdW-DF2 force constants of an adsorbate by finite differences in our DFT code, 2 runs (79 atoms): 355 to 460 s each on 16 vCPUs (Intel Xeon)."]}